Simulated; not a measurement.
{"formula": "Rb8I4Br3", "space_group": "C2/m", "property": "effective masses", "method": {"name": "r²SCAN+rVV10 without spin–orbit coupling or phonons, as the bare bands' conductivity masses, averaged over each edge's carriers at 300 K", "program": "The DFT code and BoltzTraP2 26.3.1", "known_error": "We have no test on magnets or on bands as narrow as its holes', whose masses depend strongly on the functional, and whose real carriers often hop as small polarons."}, "notes": ["A carrier's mass is the harmonic mean over directions.", "The distance to the next band is the least at one k-point, among the states within 0.1 eV of the edge.", "The moments are held in their order, which a real crystal may have lost at 300 K. Another order, even of nearly the same energy, can halve or double a heavy mass.", "The remaining notes are on the crystal's structure and ground state.", "r²SCAN+rVV10 can choose the wrong magnetic order, or give one to a crystal that really has none."], "structure": {"cell": {"a": 14.227, "b": 14.221, "c": 10.05, "beta": 134.97}, "sites": [["Rb", "4g", 0, 0.2552, 0], ["Rb", "4h", 0, 0.256, 0.5], ["Rb", "4i", 0.2606, 0, 0.5098], ["Rb", "4i", 0.2615, 0, 0.0127], ["I", "2a", 0, 0, 0], ["I", "2c", 0, 0, 0.5], ["I", "4e", 0.25, 0.25, 0], ["Br", "2d", 0, 0.5, 0.5], ["Br", "4f", 0.25, 0.25, 0.5]], "relaxed_in": "r²SCAN+rVV10", "starting_structure": "a calculated one from the Alexandria database"}, "values": {"electron_mass_mₑ": 0.9, "electron_masses_by_direction_mₑ": {"at 3° from a": 1.8, "across that direction": 0.72}, "electron_density_of_states_mass_mₑ": 0.8, "effective_density_of_conduction_states_at_300_K_per_cm3": 1.8e+19, "distance_to_the_next_conduction_band_of_its_spin_eV": 0.91, "hole_mass_mₑ": 3.7, "hole_masses_by_direction_mₑ": {"along b": 3.2, "normal to the ab plane": 3.2, "along a": 5.5}, "hole_density_of_states_mass_mₑ": 3.7, "effective_density_of_valence_states_at_300_K_per_cm3": 1.8e+20, "distance_to_the_next_valence_band_of_its_spin_eV": "over 3"}, "ground_state": {"method": "r²SCAN+rVV10", "program": "dft", "energy_above_hull_meV_per_atom": 34, "magnetic_order": "antiferromagnetic"}, "notes_on_the_results": {"notes": ["Holes: 3.21 mₑ along b, 3.21 normal to the ab plane and 5.51 along a, with a harmonic mean of 3.73. Their density-of-states mass, with all bands and valleys, is 3.72 mₑ. At the edge's own wavevector, the next band of its spin lies 3.78 eV lower. Among the states within 0.1 eV of the edge, that vertical distance falls to about 3.60 eV.", "The magnetic cell is twice as large as the crystal's primitive cell. That folds the bands, so the next band can be the same one, brought from another wavevector.", "The remaining notes are on the crystal's structure and ground state.", "Each spin is spread over several atoms or lies between them. The spin density's absolute value adds up to 0.95 μB per formula unit, and the moments within atomic spheres, without their signs, to 0.11. The state that counts as parallel spins has a net moment of 1.00 μB per formula unit."]}, "run_times": {"this_property": ["r²SCAN+rVV10 single point with band energies, 5 runs (30 atoms, 30 k-points, spin-polarised): from 61 s (bands at 14 k-points) to 21 min (bands at 262 k-points) on 16 vCPUs (Intel Xeon), summing to 35 min.", "BoltzTraP2, band interpolation and Boltzmann transport (30 atoms, 4 bands, 340 irreducible k-points): 3 s on 4 vCPUs (AMD EPYC).", "Together these used 9.4 vCPU-hours."]}}